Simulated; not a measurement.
{"formula": "Ni2IrZn6", "space_group": "P-3m1", "property": "electric field gradients and quadrupole couplings", "method": {"name": "r²SCAN", "program": "our DFT code", "known_error": "These runs use's own PAW data, which differ from the ground state's."}, "notes": ["The gradients are for atoms at rest. Vzz is the tensor's principal value of largest size. A coupling is the size of eQVzz/h, for the isotope's tabulated quadrupole moment Q (Stone, IAEA, INDC(NDS)-0833, 2021). A site's number counts its element's sites in the structure's order.", "Spin–orbit coupling is left out, which can move the gradients at and beside Ir. In our tests it moved some heavy elements' by next to nothing, and Bi's in Bi₂Se₃ by over half."], "caution": "Some of these results are doubtful; see the notes after them.", "values": {"sites": {"Ni": {"Vzz_1e21_V_per_m2": 0.49, "asymmetry": 0.0, "isotope": "61Ni", "quadrupole_coupling_size_MHz": 1.92, "highest_NQR_line_MHz": 0.962}, "Ir": {"Vzz_1e21_V_per_m2": -5.4, "asymmetry": 0.0, "Vzz_axis": "along c (towards a neighbouring Zn)", "isotope": "191Ir", "quadrupole_coupling_size_MHz": 106, "highest_NQR_line_MHz": 53.2}, "Zn1": {"Vzz_1e21_V_per_m2": -1.05, "asymmetry": 0.0, "isotope": "67Zn", "quadrupole_coupling_size_MHz": 3.11, "highest_NQR_line_MHz": 0.932}, "Zn2": {"Vzz_1e21_V_per_m2": -1.77, "asymmetry": 0.0, "isotope": "67Zn", "quadrupole_coupling_size_MHz": 5.23, "highest_NQR_line_MHz": 1.57}, "Zn3": {"Vzz_1e21_V_per_m2": 4.08, "asymmetry": 0.0, "isotope": "67Zn", "quadrupole_coupling_size_MHz": 12.0, "highest_NQR_line_MHz": 3.61}}}, "structure": {"cell": {"a": 4.151, "c": 7.739}, "sites": [["Ni", "2d", "1/3", "2/3", 0.2258], ["Ir", "1a", 0, 0, 0], ["Zn", "2c", 0, 0, 0.3241], ["Zn", "2d", "1/3", "2/3", 0.5549], ["Zn", "2d", "1/3", "2/3", 0.8899]], "relaxed_in": "r²SCAN", "starting_structure": "a calculated one from the Alexandria database"}, "ground_state": {"method": "r²SCAN", "program": "our DFT code", "energy_above_hull_meV_per_atom": 93, "magnetic_order": "none"}, "notes_on_the_results": {"notes": ["By Löwdin's projections in our DFT code, Ir's d orbitals hold 8.62 electrons, and dxy + dx²−y² − (dxz + dyz)/2 − dz² is −0.01, with z along the axis of Vzz. These counts move charge from anions to cations, so they compare only between sites with like neighbours, and to about 0.03 electron. A positive imbalance makes Vzz more positive, but uneven p orbitals, which aren't counted, often outweigh it.", "The gradient at Ir is less sure than the known error says.", "The gradient at Ni is less sure than the known error says. In our repeats of gradients over 0.3 × 10²¹ V/m² that passed our other checks, our DFT code's and VASP's sizes differed by over a quarter at 17 of 48 sites of Ni, against 4% of the sites of most other elements.", "At Ni, Zn1, Zn2 and Zn3, a coarser mesh of k-points may change the gradient by up to a quarter, or by 0.04 × 10²¹ V/m² where it is small."]}, "run_times": {"this_property": ["Our DFT code, r²SCAN single point with electric field gradients (9 atoms, 4,400 k-points): 40 s on 4 vCPUs (Intel Xeon).", "Our DFT code, r²SCAN single point with electric field gradients on a coarser k-mesh as a check (9 atoms, 1,944 k-points): 31 s on 4 vCPUs (Intel Xeon).", "Our DFT code, r²SCAN single point (9 atoms, 972 k-points): 58 s on 4 vCPUs (Intel Xeon).", "Together these used 8.6 vCPU-minutes."]}}